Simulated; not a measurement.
{"formula": "VRh2Ir", "space_group": "Ama2", "property": "Mössbauer parameters", "of": {"nucleus": "193Ir"}, "method": {"name": "r²SCAN", "program": "dft", "known_error": "These runs use's own PAW data, which differ from the ground state's."}, "notes": ["Spin–orbit coupling is left out, which can move the gradients at and beside Ir. In our tests it moved some heavy elements' by next to nothing, and Bi's in Bi₂Se₃ by over half."], "structure": {"cell": {"a": 4.297, "b": 9.327, "c": 5.402}, "sites": [["V", "4b", 0.25, 0.1658, 0], ["Rh", "4b", 0.25, 0.1674, 0.5012], ["Rh", "4b", 0.25, 0.4164, 0.2509], ["Ir", "4b", 0.25, 0.4159, 0.7492]], "relaxed_in": "r²SCAN", "starting_structure": "a calculated one from the Open Quantum Materials Database"}, "values": {"sites": {"Ir": {"isomer_shift_mm_per_s": 1.1, "quadrupole_splitting_mm_per_s": -1.41, "Vzz_1e21_V_per_m2": -8.71, "asymmetry": 0.56, "Vzz_axis": "along a"}}}, "ground_state": {"method": "r²SCAN", "program": "dft", "energy_above_hull_meV_per_atom": 0, "magnetic_order": "none"}, "notes_on_the_results": {"notes": ["The parameters are for atoms at rest. Velocities are for the γ ray of 73 keV. The splitting has the sign of eQVzz, for the ground level's tabulated quadrupole moment Q of +751 mb (Stone, IAEA, INDC(NDS)-0833, 2021).", "By Löwdin's projections in the DFT code, Ir's d orbitals hold 7.87 electrons, and dxy + dx²−y² − (dxz + dyz)/2 − dz² is +0.02, with z along the axis of Vzz. These counts move charge from anions to cations, so they compare only between sites with like neighbours, and to about 0.03 electron. A positive imbalance makes Vzz more positive, but uneven p orbitals, which aren't counted, often outweigh it.", "The isomer shift is against Ir metal, from the density at the nucleus by a straight line that is fitted to the measured shifts of 7 sites. So few sites make the known error itself unsure, and five of them are complex ions, which we calculated in salts of our own choice."]}, "run_times": {"this_property": ["r²SCAN single point with electric field gradients (8 atoms, 3,510 k-points): 3.0 min on 4 vCPUs (Intel Xeon).", "r²SCAN single point with electric field gradients on a coarser k-mesh as a check (8 atoms, 1,872 k-points): 3.1 min on 4 vCPUs (Intel Xeon).", "r²SCAN single point (8 atoms, 864 k-points): 47 s on 4 vCPUs (AMD EPYC).", "Together these used 28 vCPU-minutes."]}}